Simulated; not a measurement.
{"formula": "BaGaAsO", "space_group": "P6_3mc", "property": "Pockels effect", "method": {"name": "r²SCAN perturbation theory for χ⁽²⁾, the Raman tensors, the Born charges and the vibrations at Γ, in a clamped cell at 0 K and at low optical frequency", "program": "The DFT code, with our own scripts for combining those by Veithen, Gonze and Ghosez's formula", "known_error": "In our tests on three crystals whose gaps in r²SCAN are under 1.5 eV, CdSe's r was 0.9 times the measured one, GaAs's 1.4 times, and CuCl's had the wrong sign."}, "notes": ["r is in Voigt's notation, with x along a and z along c. Symmetry gives the entries that aren't listed, and all change sign in the inverted crystal.", "Each largest value is over all polarisations of the light and directions of the field. The field's sense, which isn't given, is the one that makes r positive, and its parts' signs follow that.", "A field E changes the refractive index n by −n³rE/2.", "The remaining notes are on the crystal's structure and ground state.", "The gap in r²SCAN is typically 20 to 30% too narrow, by our tests."], "values": {"largest_r_pm_per_V": 1.46, "largest_n3r_pm_per_V": 17.8, "largest_n3r_over_the_permittivity_along_the_field_pm_per_V": 1.65, "of_the_largest_r": {"light_polarised": "along c", "field": "along c", "electrons_part_pm_per_V": 0.2, "ions_part_pm_per_V": 1.26, "clamped_permittivity_along_the_field": 9.92, "vibrations_that_give_most": [{"frequency_cm-1": 126, "part_pm_per_V": 1.19, "kinetic_energy": "51% on Ba and 37% on As"}]}, "of_the_largest_n3r": {"light_polarised": "at θ = 44° from z, at any φ", "field": "at θ = 51° from z and at the light's φ", "refractive_index": 2.522, "r_pm_per_V": 1.11, "electrons_part_pm_per_V": 0.19, "ions_part_pm_per_V": 0.92, "vibrations_that_give_most": [{"frequency_cm-1": 210, "part_pm_per_V": 0.59, "kinetic_energy": "52% on Ga and 48% on As"}, {"frequency_cm-1": 126, "part_pm_per_V": 0.35, "kinetic_energy": "51% on Ba and 37% on As"}]}, "r_pm_per_V": {"r33": 1.46, "r51": 0.86, "r13": -0.11}, "electrons_parts_pm_per_V": {"r33": 0.2, "r51": 0.13, "r13": 0.07}, "ions_parts_pm_per_V": {"r33": 1.26, "r51": 0.73, "r13": -0.18}, "refractive_indices_for_light_polarised": {"across c": 3.004, "along c": 2.233}}, "structure": {"cell": {"a": 4.153, "c": 12.34}, "sites": [["Ba", "2b", "1/3", "2/3", 0], ["Ga", "2a", 0, 0, 0.222], ["As", "2b", "1/3", "2/3", 0.2901], ["O", "2a", 0, 0, 0.0718]], "relaxed_in": "r²SCAN", "starting_structure": "a guess, made by putting other elements into another crystal's structure, and relaxing or resizing it with learned potentials"}, "ground_state": {"method": "r²SCAN", "program": "dft", "energy_above_hull_meV_per_atom": 0, "magnetic_order": "none"}, "notes_on_the_results": {"notes": ["The electrons' response keeps r²SCAN's own gap, which is about 1.3 eV on its k-mesh, though a mesh can miss the band edges. The cell is clamped, as above its acoustic resonances, so the part that a piezoelectric strain adds is left out.", "The ratio of n³r to the clamped permittivity along the field is largest for about the same light and field as r."]}, "run_times": {"this_property": ["r²SCAN DFPT Raman tensors and χ⁽²⁾ with their ground state (8 atoms, 72 k-points, 1,536-point k-mesh for the density and further k-points of its own for the field's response): 10 min on 16 vCPUs (AMD EPYC).", "r²SCAN DFPT Γ-point phonons, permittivity and Born charges with their ground state (8 atoms, 192 k-points, 980-point k-mesh for the density and further k-points of its own for the field's response): 79 s on 16 vCPUs (AMD EPYC).", "Together these used 3.1 vCPU-hours."]}}